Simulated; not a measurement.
{"formula": "Y2ScAl2", "space_group": "Immm", "property": "orbital make-up of the electronic states", "method": {"name": "r²SCAN, with Löwdin's projections of the states", "program": "our DFT code", "known_error": "In our tests on 61 crystals, our DFT code and VASP agreed within 0.05 eV on a centre and 1 point on a share nine times in ten, but another choice of orbitals often changes a share by 10 to 60% of itself, and typically moves a centre by 0.1 eV, or by 0.3 for an early metal's d and 0.7 for a metal's p."}, "notes": ["Our DFT code projects the states on free atoms' orbitals, made orthogonal by Löwdin's method, and our own script averages over energy, so counts and shares are approximate.", "A shell's centre is the mean energy of the middle 80% of its filled states, over all its element's atoms, and its marks are the means around their 10% and 90% points. Its count includes its share of the bonds, so a formally empty shell has one too.", "Energies are from the Fermi level, and states are counted down to −17 eV. A shell may have gaps between its marks, so its centre is a mean and needn't be a level. Weight in a distant band can pull a mark far out, and the centre too.", "Densities of states are of both spins, and are converged to about 5%, except beside narrow peaks and in dips. Those at the Fermi level are averaged over about 0.1 eV, so beside a steep edge they take in its tail.", "The rest of the states lies in shells that aren't named, such as most elements' outer s, or in no orbital, as between the atoms. Most metals' empty p shells aren't projected on, so their neighbours' counts and shares take in part of that weight.", "The d shells of Y and Sc are wide enough to take in part of the neighbours' states, so their weight in the filled states and at the Fermi level can be too high.", "The remaining notes are on the crystal's structure and ground state.", "r²SCAN can give a metal moments that are too large, or that the real one lacks, and can choose the wrong order."], "values": {"filled_shells": {"Y 4d": {"electrons_per_atom": 2.0, "centre_eV": -1.31, "lower_mark_eV": -4.2, "upper_mark_eV": -0.2}, "Sc 3d": {"electrons_per_atom": 1.7, "centre_eV": -1.02, "lower_mark_eV": -3.2, "upper_mark_eV": -0.2}, "Al 3p": {"electrons_per_atom": 2.6, "centre_eV": -1.61, "lower_mark_eV": -4.1, "upper_mark_eV": -0.4}}, "states_at_the_fermi_level_per_eV_per_atom": 0.55, "mean_states_per_eV_per_atom_in_ranges_from_the_fermi_level": {"−1.5 to 0 eV": 0.94, "−0.3 to 0 eV": 0.74, "0 to 0.3 eV": 0.66, "0 to 1.5 eV": 0.88}, "shares_at_the_fermi_level_percent": {"Y 4d": 48, "Sc 3d": 24, "Al 3p": 20, "the rest": 8}, "states_at_the_fermi_level_per_eV_per_atom_of_its_element": {"Y 4d": 0.66, "Sc 3d": 0.65, "Al 3p": 0.28}}, "structure": {"cell": {"a": 4.489, "b": 6.317, "c": 8.937}, "sites": [["Y", "4i", 0, 0, 0.3012], ["Sc", "2b", 0, 0.5, 0.5], ["Al", "4g", 0, 0.2873, 0]], "relaxed_in": "r²SCAN", "starting_structure": "a calculated one from the Alexandria database"}, "ground_state": {"method": "r²SCAN", "program": "our DFT code", "energy_above_hull_meV_per_atom": 31, "magnetic_order": "ferromagnetic"}, "notes_on_the_results": {"notes": ["Within 1.5 eV of the Fermi level the density of states, per eV and atom and averaged over about 0.1 eV, is highest (1.44) at −0.50 eV. It stays above half of that from −1.18 to −0.12 eV. Within 1.5 eV of the Fermi level it is lowest (0.54) at +0.05 eV.", "The remaining notes are on the crystal's structure and ground state.", "Another structure of this formula, one from Alexandria in space group P4/mbm, lies 6 meV per atom below the crystal."]}, "run_times": {"this_property": ["Our DFT code, r²SCAN single point with density of states, 2 runs (5 atoms, 10×10×10 k-mesh, 18×18×18 k-mesh for the density of states, spin-polarised): 36 s each on 16 vCPUs (AMD EPYC)."]}}